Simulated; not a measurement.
{"formula": "NbMn4Ga", "space_group": "F-43m", "property": "altermagnetism and spin splitting", "method": {"name": "r²SCAN", "program": "dft", "known_error": "Its classing of a given order agreed with a second analysis for all 137 antiferromagnets in our tests, so it is as sure as the calculated order and structure."}, "notes": ["The remaining notes are on the crystal's structure and ground state.", "r²SCAN can give a metal moments that are too large, or that the real one lacks, and can choose the wrong order."], "caution": "The crystal's structure or ground state is in some doubt; see the notes after the results.", "values": {"is_altermagnet": false, "largest_spin_moment_within_a_sphere_μB": 2.41, "best_other_order_less_best_altermagnet_meV_per_magnetic_atom": -69}, "structure": {"cell": {"a": 6.862}, "sites": [["Nb", "4a", 0, 0, 0], ["Mn", "16e", 0.6236, 0.6236, 0.6236], ["Ga", "4c", 0.25, 0.25, 0.25]], "relaxed_in": "r²SCAN", "starting_structure": "a calculated one from the Alexandria database"}, "ground_state": {"method": "r²SCAN", "program": "dft", "energy_above_hull_meV_per_atom": 163, "magnetic_order": "antiferromagnetic"}, "notes_on_the_results": {"notes": ["In the calculated order, spins are opposed in 2/3 of the Mn–Mn pairs at 2.40 Å and in none at 2.45 Å. The real crystal's pattern can be another.", "It isn't an altermagnet, since a translation takes one spin's atoms to the other's, which makes the two spins' bands the same at every k-point. Of the orders that were searched, the best altermagnet lies 69 meV per Mn higher. That compares the best order of each sort on the structure and k-points of the search's rougher runs, and so leaves out what each gains by relaxing.", "The remaining notes are on the crystal's structure and ground state.", "In its magnetic order, a distortion strains the crystal by up to 0.5% and shifts atoms by up to 0.04 Å, which is averaged out in the structure that is given."]}}